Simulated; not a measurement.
{"formula": "Li2Mg2NiRhIn2", "space_group": "P-4m2", "property": "Bader charges", "method": {"name": "r²SCAN, with Bader's analysis of the density", "program": "our DFT code", "known_error": "In our tests on over 100 crystals, our DFT code's and VASP's mean charges of an element differed by 0.01 e in the median, and by about 0.3 e at most, in perchlorates, where our DFT code's match a calculation with all the electrons."}, "notes": ["A Bader charge is not an oxidation state: in a salt it's usually smaller, and in an alloy it also counts how the atoms share the space.", "Our own script averages the atoms' charges, and gives any maximum of the density on a bond between two like atoms of a non-metal or metalloid to those atoms.", "Electrons between the atoms, as in an electride, count as an atom's unless the density has a maximum there."], "structure": {"cell": {"a": 4.48, "c": 6.355}, "sites": [["Li", "1a", 0, 0, 0], ["Li", "1c", 0.5, 0.5, 0.5], ["Mg", "2g", 0, 0.5, 0.2499], ["Ni", "1b", 0.5, 0.5, 0], ["Rh", "1d", 0, 0, 0.5], ["In", "2g", 0, 0.5, 0.7564]], "relaxed_in": "r²SCAN", "starting_structure": "a calculated one from the Open Quantum Materials Database"}, "values": {"mean_charges_e": {"Li": 0.84, "Mg": 1.5, "Ni": -1.42, "Rh": -2.07, "In": -0.6}, "mean_basin_volumes_Å3": {"Li": 3.4, "Mg": 6.6, "Ni": 23.9, "Rh": 30.4, "In": 26.6}}, "ground_state": {"method": "r²SCAN", "program": "our DFT code", "energy_above_hull_meV_per_atom": 5, "magnetic_order": "none"}, "run_times": {"this_property": ["Our DFT code, r²SCAN single point with Bader charges (8 atoms, 720 k-points): 16 s on 4 vCPUs (AMD EPYC)."]}}